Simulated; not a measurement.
{"what": "Modifying a surface, as before an etch: O replaced by 2 Br, on bare monoclinic WO₃(001)", "coverage": "6 exchanges in the cell, which is 5.5 per nm², or 3 for each (1×1) cell of the unreconstructed face", "series": "The coverage changes, through 1, 2, 3, 4 and 6 in the cell.", "method": "Plane-wave PAW DFT in our DFT code, with a smooth cutoff centred on 570 eV, a Γ-centred 2×2 mesh, a dipole correction, and Gaussian smearing of 0.02 eV, extrapolated to zero. Slabs and gases were relaxed in r²SCAN+rVV10. RPBE, rev-vdW-DF2 and HSE06 are single points on the r²SCAN+rVV10 structures and lattice, and of those only rev-vdW-DF2 has dispersion. The cell keeps the untreated lattice, so a modified layer can be strained. Energies have no zero-point, thermal or spin–orbit terms, and none is a barrier. Each slab's energy had a search for lower electronic states, spin-polarised ones included (a lighter one in HSE06). Each gas is the lowest of a few shapes, in each functional's own lowest spin, which needn't be the measured ground state.", "starting_surface": "W₃₂O₉₆, over 108.5 Å². The slab was cut from the bulk crystal, with 4 layers of octahedra, of which the lowest 2 are held. Half of the outer W keep their upright O. Its back is bare and relaxed. The crystal's relaxed lattice is up to 2.5% from the measured one (Acta Cryst. B 25, 1420), and the slab's W planes lie 3 to 4% further apart than in that relaxed crystal.", "search": "Basin hopping with short anneals, on the learned potentials PET-MAD-XS and PET-MAD-S (1.6), which have no spin, tried 14,323 structures, with the added atoms on the surface, in its bonds and beneath it. From the lowest, 400 more were tried on another learned potential. The lowest structures with other added elements were also tried here, first on a learned potential. The surface's own atoms could move, but none was added or lost beyond the exchange, which fixes only the net composition. A structure didn't count if a molecule had come off, if two like added atoms had bonded, if one lay among the held atoms, or if it stood over 6 Å above the starting top. DFT calculated 20 of them and relaxed 19, with PET-MAD-S choosing the optimiser's steps. The lowest in this cell needn't be the real surface's form, nor one that it can reach.", "known_errors": "This surface's values haven't been checked against measurements. On elemental metals, r²SCAN+rVV10 overbound 14 measured adatoms by a mean 12% of their bonds (0.41 eV), and RPBE erred by 5%. Against nine measured enthalpies of reactions among main-group gases, the bare electronic energies were off by a mean 2% (0.16 eV) in r²SCAN+rVV10, 8% in RPBE, 5% in rev-vdW-DF2 and 2% in HSE06. Against four of tungsten's fluorides, which also lack spin–orbit coupling, r²SCAN+rVV10 overbound by a mean 7% (0.9 eV). Removal energies haven't been checked against measurements, and aren't etch rates. They can jump by several eV between coverages, with how well the hole heals. Of about 1,600 whose remaining atoms another calculation also reached, a fifth were over 10% lower with the rest in its lowest known form. RPBE's removal energies can be far below the others'. In one test each on Si, TiN and HfO₂, relaxing the slabs in RPBE at its own volume raised them by 1, 5 and 19% (up to 0.65 eV), which closed under a fifth of that difference. A second search, twice as hard and from another seed, ended over 0.05 eV a cell above or below the first in 3 of 78 plain overlayers, and in 33 of 76 rebuilt layers. Those 33 differed by a median 3% of the mean reaction energy (0.04 eV), and four by over 10%. On the same structures and one k-point, VASP differed from our DFT code by a mean 0.7% in both 173 reaction energies (0.01 eV) and 100 removal energies (0.03 eV). Lower structures can still have been missed. A rebuilt layer's shift of levels depends on the structure that its search ended in, which all the methods share. In 76 such layers a second search moved it by a mean 22% (0.24 eV) in r²SCAN+rVV10, and by up to 2 eV, with a change of sign. It moved 78 plain overlayers' shifts by a mean 4%, and seven of those by 0.05 to 0.5 eV.", "doubts": ["Some of these results are doubtful; see the notes after them."], "lowest_structure_in_r²SCAN+rVV10": "Back bonds broken in the cell, besides those of the atoms that were exchanged: 8. Added atoms that lie beneath a neighbour: 2. Atoms other than H, N, O, S and halogens that lie over 1.2 Å from the starting places that they best match: 8 W (up to 3.2 Å; 4 lifted by over 1.5 Å, and at most 2.9). With so many moved, another matching of the atoms could give far fewer broken and new bonds. New bonds among the surface's own atoms: 8 W–O.", "reaction_energies_eV (negative is downhill)": [{"reaction": "O(surface) + 2 HBr(g) → 2 Br(surface) + H₂O(g)", "mean_from_the_starting_surface": {"r²SCAN+rVV10": -0.27, "RPBE": 0.37, "rev-vdW-DF2": -0.24, "HSE06": 0.1}, "methods_on_its_sign": "they disagree, though the two with dispersion agree", "mean_from_4_to_6_in_the_cell": {"r²SCAN+rVV10": 0.96, "RPBE": 0.55, "rev-vdW-DF2": 0.8, "HSE06": 0.86}}, {"reaction": "O(surface) + Br₂(g) → 2 Br(surface) + 1/2 O₂(g)", "mean_from_the_starting_surface": {"r²SCAN+rVV10": 1.17, "RPBE": 1.78, "rev-vdW-DF2": 1.3, "HSE06": 1.63}, "methods_on_its_sign": "they agree"}], "taking_off_an_atom": {"about": "The energy to take one atom of the surface into the gas, alone or with ligands from within 5 Å. PET-MAD-S ranked up to 12 unlike atoms that have enough within that reach, mostly with only their own and the nearest others, and DFT relaxed what the easiest of those left behind. That had no further search, so each value is an upper bound on its reaction's energy in this cell. A lone atom was taken from a modified site. Bonds and moves are net changes, since a like atom can drop into the hole. Only these products were tried.", "from_this_surface": [{"leaves_as": "WO₂Br₂(g)", "its_unpaired_electrons_in_r²SCAN+rVV10": 0, "energy_eV": {"r²SCAN+rVV10": 1.85, "RPBE": -0.91, "rev-vdW-DF2": 1.58, "HSE06": 0.43}, "methods_on_the_sign": "they disagree, though the two with dispersion agree", "bonds_cut": {"W–O": 4}, "net_bonds_gained_by_the_rest": {"W–O": -1}, "its_ligands": "It had 4 of its 4 ligands already.", "atoms_tried": 4, "largest_move_of_the_rest_Å": 2.16}]}, "the_modified_layer": {"about": "All in r²SCAN+rVV10, as means over each group. For the surface's own atoms, two numbers are the values before and after the modification. Bonds are judged by distance. A back bond joins two of the starting surface's atoms, other than H and terminal groups, and counts as broken once it's 25% longer or another atom has gone into it. ICOHP (more negative for a stronger covalent bond, and not a bond energy) and the bond order ICOBI come from our DFT code's own, still provisional projection, and compare only between bonds of the same elements. Bader's charges are left out where their basins are in doubt. Löwdin's depend on the projection, and show only trends.", "added_atoms": [{"atoms": "10 Br, bonded to 1 W", "height_over_those_Å": 1.54, "Bader_charge_e": -0.37, "Löwdin_charge_e": -0.16, "Br–W": {"length_Å": 2.457, "range_Å": [2.39, 2.56], "ICOHP_eV": -4.47, "ICOBI": 0.9}}, {"atoms": "2 Br, bonded to 1 W, with at least one of those over 0.6 Å above it", "height_over_those_Å": -1.15, "Bader_charge_e": -0.36, "Löwdin_charge_e": -0.16, "Br–W": {"length_Å": 2.455, "ICOHP_eV": -4.23, "ICOBI": 0.87}}], "lowest_and_highest_added_atom_over_the_starting_top_Å": [-1.45, 2.66], "mean_distance_to_the_nearest_like_added_atom_Å": {"Br": 3.43}, "the_surface's_atoms": [{"atoms": "2 W, bonded to 1 Br of the added atoms", "rise_Å": -0.78, "Bader_charge_e": [3.12, 3.0], "change_of_Löwdin_charge_e": -0.16, "back_bonds_an_atom": {"before": 5.0, "kept": 3.5, "broken": 0.5, "lost_in_the_exchange": 1.0, "new": {"O": 1.5}}, "kept_back_bonds": {"to": "O", "length_Å": [1.937, 1.89], "ICOHP_eV": [-6.66, -7.17], "ICOBI": [0.853, 0.913]}}, {"atoms": "2 lifted W, bonded to 2 Br of the added atoms", "rise_Å": 1.9, "Bader_charge_e": [3.12, 2.79], "change_of_Löwdin_charge_e": -0.32, "back_bonds_an_atom": {"before": 5.0, "kept": 2.0, "broken": 1.5, "lost_in_the_exchange": 1.5, "new": {"O": 1.0}}, "kept_back_bonds": {"to": "O", "length_Å": [1.932, 1.931], "ICOHP_eV": [-6.19, -6.41], "ICOBI": [0.746, 0.84]}}, {"atoms": "2 lifted W, bonded to 3 Br of the added atoms", "rise_Å": 2.52, "Bader_charge_e": [3.12, 2.67], "change_of_Löwdin_charge_e": -0.48, "back_bonds_an_atom": {"before": 5.0, "kept": 2.5, "broken": 1.5, "lost_in_the_exchange": 1.0}, "kept_back_bonds": {"to": "O", "length_Å": [1.888, 1.872], "ICOHP_eV": [-6.96, -7.19], "ICOBI": [0.875, 0.935]}}], "broken_back_bonds_in_the_cell": 8}, "levels_eV": {"about": "The edges are the highest filled and lowest empty levels on the mesh, from the vacuum over the top face. The whole slab's are often states of its untreated back, so the upper half's take only levels with a third or more of their weight above about the starting slab's middle, and can jump by 1 eV or more as a level crosses that share. They are a thin slab's, which may be surface states, and aren't the bulk's ionisation energy or electron affinity.", "edges": {"r²SCAN+rVV10": {"before": {"whole_slab": [-8.25, -6.91], "upper_half": [-8.25, -6.83]}, "after": "little or no gap, with the Fermi level at -7.05"}, "HSE06": {"before": {"whole_slab": [-9.0, -6.79], "upper_half": [-9.0, -6.71]}, "after": {"whole_slab": [-7.49, -6.93], "upper_half": [-7.49, -6.09]}}}, "rise_of_the_vacuum_level_over_the_held_atoms'_potential": {"r²SCAN+rVV10": 0.09, "RPBE": -0.03, "rev-vdW-DF2": -0.18, "HSE06": 0.12}}, "other_structures": {"others_that_r²SCAN+rVV10_relaxed_to_within_0.01_to_0.2_eV_a_cell": 6, "some_with_other_sites_or_bonds (which needn't be the next lowest)": [{"r²SCAN+rVV10_energy_above_this_one_eV_a_cell": 0.03, "added_atoms": "9 Br bonded to 1 W; 2 Br bonded to 2 W, with at least one of those over 0.6 Å above it; 1 Br bonded to 1 W, with at least one of those over 0.6 Å above it. Broken bonds of the surface's own: 11. New ones: 9."}]}, "structure": {"about": "Relaxed in r²SCAN+rVV10, in Cartesian Å, and without its 92 deepest atoms.", "cell": [[10.416, 0.0, 0.0], [-0.042, 10.416, 0.0], [0.0, 0.0, 35.0]], "added": ["Br 9.20 1.93 20.50", "Br 5.91 9.00 20.41", "Br 6.27 4.42 20.09", "Br 3.29 1.34 19.68", "Br 8.75 7.12 19.51", "Br 1.08 4.37 19.42", "Br 0.60 9.56 19.38", "Br 3.41 6.73 19.24", "Br 8.08 2.41 17.29", "Br 5.34 9.69 17.07", "Br 9.60 5.64 16.44", "Br 1.88 8.77 16.39"], "others": ["O 8.16 10.03 18.56", "W 9.66 0.85 18.36", "W 7.12 8.55 18.29", "O 3.84 3.96 18.20", "W 5.19 5.34 18.17", "O 6.16 6.86 18.14", "O 0.74 1.81 18.00", "W 2.36 2.91 17.99", "O 6.10 4.49 16.86", "O 3.40 1.57 16.70", "O 7.89 8.16 16.67", "O 9.81 0.10 16.56", "O 1.98 3.52 16.35", "O 4.20 5.98 16.35", "O 6.67 6.41 15.12", "W 5.24 5.24 15.11", "O 4.44 3.48 15.06", "O 1.37 1.24 15.05", "W 3.09 2.23 15.05", "W 8.45 7.20 15.03", "W 0.27 10.20 15.01", "O 9.75 8.42 14.85", "O 6.70 4.06 13.81", "O 3.74 1.15 13.81", "O 7.32 8.57 13.78", "O 2.11 3.45 13.74", "O 9.68 0.36 13.68", "O 1.51 9.36 13.64", "O 4.41 5.75 13.64", "O 8.84 6.28 13.55"]}, "notes_on_the_results": {"doubts": ["It has little or no gap in r²SCAN+rVV10, and the mesh was chosen for a slab with one."]}, "run_times": ["r²SCAN+rVV10 relaxation of the starting surface in our DFT code, with other functionals' single points (128 atoms): 674 s on 16 vCPUs (AMD EPYC).", "r²SCAN+rVV10 relaxations of a gas in our DFT code, with other functionals' single points, 5 runs (2 to 5 atoms): 143 to 800 s each on 8 vCPUs (AMD EPYC, AMD EPYC 9755).", "relaxations with the treatment undone, on the learned potential PET-MAD-S (1.6): 125 s on 16 vCPUs (Intel Xeon 6975P-C).", "HSE06 single points in our DFT code, from r²SCAN+rVV10's states, 2 runs (128 to 134 atoms): 51 to 107 s each on one H100.", "basin hopping on the learned potentials PET-MAD-XS and PET-MAD-S (1.6), 2 runs (134 atoms): 2,631 to 4,518 s each on 16 vCPUs (AMD EPYC).", "random changes to structures, with no calculation, 2 runs: 11 to 12 s each on 4 vCPUs (Intel Xeon).", "relaxations with a learned potential, and not DFT, 3 runs (134 atoms): 6 to 23 s each on one shared H100.", "r²SCAN+rVV10 relaxations of a coverage's candidates in our DFT code, with other functionals' single points (134 atoms): 17,719 s on 16 vCPUs (Intel Xeon).", "r²SCAN+rVV10 relaxations of the surfaces that products leave behind, in our DFT code, with other functionals' single points (129 atoms): 4,745 s on 16 vCPUs (Intel Xeon 6975P-C)."]}